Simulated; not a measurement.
{"formula": "WTe2", "space_group": "Pmn2_1", "property": "dilute substitutional solute", "of": {"solute": "Ca"}, "method": {"name": "r²SCAN+rVV10 supercell, relaxed in a fixed cell and corrected for its strain", "program": "dft", "known_error": "In pure non-magnetic metals, plain r²SCAN missed 22 measured heats of solution by 0.13 eV on average and up to 0.5, 32 changes of volume by 0.6 Å³ and up to 3.8, with transition metals' the worst, and 18 bindings with a vacancy by 0.07 eV and up to 0.2, and all three heats at saturation were 0.3 to 0.7 eV too high; no compound was checked."}, "notes": ["One atom of Ca took the place of one of W or Te in a supercell of 48 atoms that repeats every 9.4 Å, and the atoms were relaxed in the fixed cell. Each of six unlike sites was calculated.", "No site between the atoms was calculated. Each relaxation kept its starting symmetry, so a lower form with less would have been missed. Zero-point motion and the entropy of vibrations are left out.", "An element's sites are numbered in the order in which the structure lists them.", "The values leave out spin–orbit coupling."], "caution": "Some of these results are doubtful; see the notes after them.", "values": {"heat_of_solution_from_its_element_eV": null, "heat_of_solution_at_saturation_eV": null, "change_of_volume_Å3_per_solute_atom": null}, "structure": {"cell": {"a": 3.5, "b": 6.278, "c": 14.383}, "sites": [["W", "2a", 0, 0.0565, 0], ["W", "2a", 0, 0.5882, 0.4853], ["Te", "2a", 0, 0.1921, 0.3914], ["Te", "2a", 0, 0.3144, 0.8481], ["Te", "2a", 0, 0.6603, 0.0938], ["Te", "2a", 0, 0.8453, 0.6371]], "relaxed_in": "r²SCAN+rVV10", "starting_structure": "a calculated one from the Materials Project"}, "ground_state": {"method": "r²SCAN+rVV10", "program": "dft", "energy_above_hull_meV_per_atom": 0, "magnetic_order": "none"}, "notes_on_the_results": {"notes": ["With the Ca on W2, a check fails. Of the 30 atoms over 5.1 Å away, it moves 2 by more than the 0.5 Å that is allowed. The largest such move is Te's 0.55 Å, so the supercell may be too small for it, or the crystal unstable. So the numbers below are only as calculated, and none counts as a value.", "Its heat of solution on W1 is −0.77 eV, counted from fcc Ca (space group Fm-3m), so dissolving it gives off heat. That is for the growth of the host that favours the solute most, with a chemical potential, counted from the element at 0 K, of −0.34 eV for W, in equilibrium with elemental Te. It would be −0.76 eV on W2, −0.39 eV on Te1, −0.38 eV on Te3, −0.17 eV on Te2 and −0.17 eV on Te4, in the growth that favours each. So those differences aren't site preferences. In a growth in which the host is poorest in W, the Ca prefers the site of W1 to that of Te1 by 0.55 eV. In a growth in which the host is poorest in Te, the Ca prefers the site of W1 to that of Te1 by 0.04 eV. At saturation the heat on W1 is 3.09 eV, with chemical potentials, counted from the elements at 0 K, of −3.85 eV for Ca and −0.34 eV for W, in equilibrium with elemental Te and solid CaTe from the Materials Project. The higher that is, the less dissolves.", "Relaxing moves the nearest atoms: 6 Te by between 0.28 Å inwards and 0.75 Å outwards; 2 W by 0.10 Å outwards on average. By the cell's stress and the host's bulk modulus, each atom of Ca would swell the crystal by 12.4 Å³, or 47% of a mean atom's volume. For the fixed cell's strain, 0.03 eV has been taken off its energy there. No moment was put on the solute.", "Only the neutral solute was calculated. The host's bands only touch or overlap slightly, so the real crystal may have a gap, and a charged solute may then cost less.", "The remaining notes are on the crystal's structure and ground state.", "The ground state's bands, in r²SCAN+rVV10, touch or overlap only slightly, and that functional can close a real gap."]}, "run_times": {"this_property": ["Choice of a supercell: 2 s on 16 vCPUs (AMD EPYC).", "r²SCAN+rVV10 single point, 19 runs: from 22 s (12 atoms, 432 k-points) to 2.5 min (48 atoms, 108 k-points) on 16 vCPUs (AMD EPYC), summing to 30 min.", "r²SCAN+rVV10 relaxation in a fixed cell, 12 runs (48 atoms, 16 k-points): from 51 s (5 steps) to 2.8 min (14 steps) on 16 vCPUs (AMD EPYC), summing to 19 min.", "Together these used 13 vCPU-hours.", "Its runs, timed or not, include those on the perfect crystal, but not any shared ones behind its elements' energies and its competing phases."]}}